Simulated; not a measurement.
{"formula": "CsK2CdBr5", "space_group": "I4/mcm", "property": "refractive index and optical absorption", "method": {"name": "r²SCAN+rVV10 by independent particles, moved to HSE06's gap, without excitons, local fields, phonons or spin–orbit coupling", "program": "dft", "known_error": "In our tests on 54 crystals with direct gaps over 1.2 eV, it missed the refractive index measured below the gap by 3% on average, while Abbe numbers were about a quarter too high, and absorption near the edge was often only half the measured."}, "notes": ["The onsets rest on HSE06's gap, which is too narrow in such halides, and leave out excitons, which lower a real edge and so take back part of that error. In our tests on five, that gap lay from 1.5 eV under the measured edge of absorption to 0.3 above it.", "The remaining notes are on the crystal's structure and ground state.", "The gap of a halide in r²SCAN+rVV10 is typically 25 to 35% too narrow, by our tests."], "caution": "Some of these results are doubtful; see the notes after them.", "values": {"refractive_index_at_long_wavelengths": 1.75, "electronic_permittivity": 3.05, "refractive_index_at_589_nm": 1.78, "refractive_index_at_589_nm_by_polarisation": {"across c": 1.77, "along c": 1.8}, "birefringence_at_long_wavelengths": 0.026, "birefringence_at_589_nm": 0.029, "abbe_number": 31, "onset_of_direct_absorption_at_1_per_μm_eV": 4.23, "onset_above_band_gap_eV": 0.2, "onset_of_direct_absorption_at_10_per_μm_eV": 5.0, "direct_absorption_at_589_nm_per_μm": 0, "efficiency_of_an_ideal_solar_cell_0.5_μm_thick_by_direct_absorption_percent": 0.0}, "structure": {"cell": {"a": 8.937, "c": 15.373}, "sites": [["Cs", "4a", 0, 0, 0.25], ["K", "8h", 0.1554, 0.6554, 0], ["Cd", "4b", 0, 0.5, 0.25], ["Br", "4c", 0, 0, 0], ["Br", "16l", 0.1552, 0.6552, 0.3596]], "relaxed_in": "r²SCAN+rVV10", "starting_structure": "a calculated one from the Alexandria database"}, "ground_state": {"method": "r²SCAN+rVV10", "program": "dft", "energy_above_hull_meV_per_atom": 24, "magnetic_order": "none"}, "notes_on_the_results": {"notes": ["Every transition is moved up by 0.70 eV, which makes the least direct gap 4.17 eV, as in HSE06. The band gap in HSE06 is 4.02 eV, and without phonons nothing is absorbed between the two.", "The transition across r²SCAN+rVV10's least direct gap, at Γ, is weak: its Kane energy 2|p|²/m is 0.73 eV, as a mean over polarisations (0.00 across c and 2.2 along c). That is summed over the 2 transitions within about 0.03 eV of the lowest. The first transition at that point whose mean Kane energy is 1 eV or more lies 0.04 eV higher.", "The polarisations' onsets lie close together: their spread, from where one reaches 1 per μm to where all do, is 0.04 eV.", "Up to 11 eV, the mean ε₂, smoothed by 0.1 eV, has peaks of 0.82 at 5.1 eV, 1.5 at 6.2 eV, 4.6 at 8.1 eV and 4.6 at 9.3 eV.", "Spin–orbit coupling, which is left out, narrows the band gap by 0.06 eV, and may move the onsets by as much."]}, "run_times": {"this_property": ["HSE06 single point with band energies (18 atoms, 16 k-points, bands at 2 k-points): 34 s on 16 vCPUs (Intel Xeon).", "r²SCAN+rVV10 single point with independent-particle optics (18 atoms, 32 k-points, 187 bands, k·p interpolation between the k-points): 96 s on 4 vCPUs (Intel Xeon).", "r²SCAN+rVV10 single point with independent-particle optics (18 atoms, 32 k-points, 1 k-point for the optics, 43 empty bands): 76 s on 4 vCPUs (Intel Xeon).", "Together these used 21 vCPU-minutes."]}}